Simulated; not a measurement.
{"formula": "MnAu2(CN)8·8H2O", "space_group": "P-1", "property": "electric field gradients and quadrupole couplings", "method": {"name": "r²SCAN+rVV10", "program": "dft", "known_error": "These runs use the DFT code's usual PAW data, as the ground state did."}, "notes": ["The gradients are for atoms at rest. Vzz is the tensor's principal value of largest size. A coupling is the size of eQVzz/h, for the isotope's tabulated quadrupole moment Q (Stone, IAEA, INDC(NDS)-0833, 2021). A site's number counts its element's sites in the structure's order.", "Spin–orbit coupling is left out, which can move the gradients at and beside Au. In our tests it moved some heavy elements' by next to nothing, and Bi's in Bi₂Se₃ by over half.", "The gradients are those of the magnetic state, whose order, uneven filling of the orbitals or slight distortion can give a site a gradient or an asymmetry that the structure's symmetry forbids. Where it makes a site's atoms differ, the largest is given. An NQR line leaves out the hyperfine field of that order, which would split it.", "Our tests had no ²H, and no ¹⁴N in a molecule. Where water or a CH₃, NH₃ or NH₄ group turns, a measured coupling is an average, and can be far smaller.", "The remaining notes are on the crystal's structure and ground state.", "Without a U, the gap in r²SCAN+rVV10 of a compound with moments on an open d shell can be several times too narrow.", "r²SCAN+rVV10 can choose the wrong magnetic order, or give one to a crystal that really has none."], "caution": "Some of these results are doubtful; see the notes after them.", "values": {"sites": {"Mn": {"Vzz_1e21_V_per_m2": -1.46, "asymmetry": 0.27, "isotope": "55Mn", "quadrupole_coupling_size_MHz": 11.7, "highest_NQR_line_MHz": 3.46}, "Au1": {"Vzz_1e21_V_per_m2": 58.0, "asymmetry": 0.04, "Vzz_axis": "at 90° to its shortest bond (to C)", "isotope": "197Au", "quadrupole_coupling_size_MHz": 768, "highest_NQR_line_MHz": 384}, "Au2": {"Vzz_1e21_V_per_m2": 61.5, "asymmetry": 0.04, "Vzz_axis": "at 90° to its shortest bond (to C)", "isotope": "197Au", "quadrupole_coupling_size_MHz": 814, "highest_NQR_line_MHz": 407}, "C1": {"Vzz_1e21_V_per_m2": -4.42, "asymmetry": 0.02}, "C2": {"Vzz_1e21_V_per_m2": -4.56, "asymmetry": 0.07}, "C3": {"Vzz_1e21_V_per_m2": -4.62, "asymmetry": 0.04}, "C4": {"Vzz_1e21_V_per_m2": -4.45, "asymmetry": 0.08}, "O1": {"Vzz_1e21_V_per_m2": -11.2, "asymmetry": 0.81, "isotope": "17O", "quadrupole_coupling_size_MHz": 6.94, "highest_NQR_line_MHz": 1.89}, "O2": {"Vzz_1e21_V_per_m2": -13.8, "asymmetry": 0.68, "isotope": "17O", "quadrupole_coupling_size_MHz": 8.55, "highest_NQR_line_MHz": 2.38}, "O3": {"Vzz_1e21_V_per_m2": -11.9, "asymmetry": 0.92, "isotope": "17O", "quadrupole_coupling_size_MHz": 7.37, "highest_NQR_line_MHz": 1.98}, "O4": {"Vzz_1e21_V_per_m2": -11.7, "asymmetry": 0.88, "isotope": "17O", "quadrupole_coupling_size_MHz": 7.26, "highest_NQR_line_MHz": 1.96}, "N1": {"Vzz_1e21_V_per_m2": -7.82, "asymmetry": 0.07, "isotope": "14N", "quadrupole_coupling_size_MHz": 3.87, "highest_NQR_line_MHz": 2.97}, "N2": {"Vzz_1e21_V_per_m2": -8.17, "asymmetry": 0.09, "isotope": "14N", "quadrupole_coupling_size_MHz": 4.04, "highest_NQR_line_MHz": 3.12}, "N3": {"Vzz_1e21_V_per_m2": -6.8, "asymmetry": 0.08, "isotope": "14N", "quadrupole_coupling_size_MHz": 3.36, "highest_NQR_line_MHz": 2.59}, "N4": {"Vzz_1e21_V_per_m2": -8.04, "asymmetry": 0.1, "isotope": "14N", "quadrupole_coupling_size_MHz": 3.97, "highest_NQR_line_MHz": 3.08}, "H1": {"Vzz_1e21_V_per_m2": 2.97, "asymmetry": 0.13, "isotope": "2H", "quadrupole_coupling_size_MHz": 0.206, "highest_NQR_line_MHz": 0.161}, "H2": {"Vzz_1e21_V_per_m2": 3.0, "asymmetry": 0.11, "isotope": "2H", "quadrupole_coupling_size_MHz": 0.207, "highest_NQR_line_MHz": 0.161}, "H3": {"Vzz_1e21_V_per_m2": 3.65, "asymmetry": 0.13, "isotope": "2H", "quadrupole_coupling_size_MHz": 0.252, "highest_NQR_line_MHz": 0.197}, "H4": {"Vzz_1e21_V_per_m2": 3.41, "asymmetry": 0.11, "isotope": "2H", "quadrupole_coupling_size_MHz": 0.236, "highest_NQR_line_MHz": 0.183}, "H5": {"Vzz_1e21_V_per_m2": 3.01, "asymmetry": 0.15, "isotope": "2H", "quadrupole_coupling_size_MHz": 0.208, "highest_NQR_line_MHz": 0.164}, "H6": {"Vzz_1e21_V_per_m2": 3.12, "asymmetry": 0.12, "isotope": "2H", "quadrupole_coupling_size_MHz": 0.216, "highest_NQR_line_MHz": 0.168}, "H7": {"Vzz_1e21_V_per_m2": 3.62, "asymmetry": 0.1, "isotope": "2H", "quadrupole_coupling_size_MHz": 0.25, "highest_NQR_line_MHz": 0.194}, "H8": {"Vzz_1e21_V_per_m2": 3.1, "asymmetry": 0.11, "isotope": "2H", "quadrupole_coupling_size_MHz": 0.215, "highest_NQR_line_MHz": 0.167}}}, "structure": {"cell": {"a": 6.406, "b": 8.312, "c": 10.249, "alpha": 93.72, "beta": 104.51, "gamma": 99.54}, "sites": [["Mn", "1a", 0, 0, 0], ["Au", "1f", 0.5, 0, 0.5], ["Au", "1g", 0, 0.5, 0.5], ["C", "2i", 0.0063, 0.4248, 0.6813], ["C", "2i", 0.0984, 0.7299, 0.5891], ["C", "2i", 0.3272, 0.0077, 0.3103], ["C", "2i", 0.4519, 0.2236, 0.5525], ["O", "2i", 0.0181, 0.2654, 0.0303], ["O", "2i", 0.2671, 0.0324, 0.9074], ["O", "2i", 0.4013, 0.4518, 0.163], ["O", "2i", 0.4118, 0.7018, 0.0007], ["N", "2i", 0.0158, 0.3844, 0.7878], ["N", "2i", 0.156, 0.8628, 0.6422], ["N", "2i", 0.2312, 0.0128, 0.1997], ["N", "2i", 0.4271, 0.3536, 0.5842], ["H", "2i", 0.0206, 0.3112, 0.944], ["H", "2i", 0.1478, 0.3315, 0.0972], ["H", "2i", 0.2435, -0.0042, 0.8118], ["H", "2i", 0.262, 0.7227, 0.973], ["H", "2i", 0.3928, 0.125, 0.9355], ["H", "2i", 0.4059, 0.6181, 0.0642], ["H", "2i", 0.4727, 0.4969, 0.2567], ["H", "2i", 0.4995, 0.393, 0.1265]], "relaxed_in": "r²SCAN+rVV10", "starting_structure": "a measured one from the Crystallography Open Database"}, "ground_state": {"method": "r²SCAN+rVV10", "program": "dft", "energy_above_hull_meV_per_atom": 299, "magnetic_order": "ferromagnetic", "kind_of_order_is_decided_in_this_method": false}, "notes_on_the_results": {"notes": ["By Löwdin's projections in the DFT code, Au1's d orbitals hold 9.07 electrons, and dxy + dx²−y² − (dxz + dyz)/2 − dz² is −0.60, with z along the axis of Vzz; Au2's d orbitals hold 9.07 electrons, and dxy + dx²−y² − (dxz + dyz)/2 − dz² is −0.60, with z along the axis of Vzz. These counts move charge from anions to cations, so they compare only between sites with like neighbours, and to about 0.03 electron. A positive imbalance makes Vzz more positive, but uneven p orbitals, which aren't counted, often outweigh it.", "The gradient at Au1 and Au2 is less sure than the known error says. Those of linear gold(I) were 11 to 38% too small, and those of square-planar gold(III) up to 1.9 mm/s off, most of all where the measured one is near zero.", "Where the asymmetry is near 1, Vzz's sign and axis say little.", "The remaining notes are on the crystal's structure and ground state.", "Its volume ends 7% smaller than in the measured structure from which it began. The calculation leaves out thermal and zero-point expansion.", "The magnetic order is undecided, since the lowest states are too close to rank with confidence."]}, "run_times": {"this_property": ["r²SCAN+rVV10 single point with electric field gradients (43 atoms, 96 k-points, spin-polarised): 1.8 min on 16 vCPUs (Intel Xeon).", "r²SCAN+rVV10 single point (43 atoms, 96 k-points, spin-polarised): 1.9 min on 16 vCPUs (AMD EPYC).", "Together these used 60 vCPU-minutes."]}}